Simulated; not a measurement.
{"formula": "Ca4BiAsN", "space_group": "Cmcm", "property": "plasma frequency and Fermi velocity", "method": {"name": "r²SCAN+rVV10", "program": "The DFT code and BoltzTraP2 26.3.1", "known_error": "In our tests on 28 metals, its plasma frequencies missed the measured ones by 13% in the median and were mostly too high, most of all in the magnets Fe and FeSn, at 1.7 and 2.6 times the measured."}, "notes": ["BoltzTraP2 interpolated the bands from 117 irreducible k-points. The sums over the Fermi surface are at 300 K, without spin–orbit coupling. The plasma frequency is Drude's, unscreened. All electrons are taken to have one mean free path λ, which isn't calculated. Correlations that make electrons heavier are left out."], "values": {"plasma_frequency_eV": 2.4, "rms_fermi_velocity_1e5_m_per_s": 3.56, "resistivity_times_mean_free_path_1e-16_ohm_m2": 32.8, "lowest_plasma_frequency_eV": 2.05, "highest_plasma_frequency_eV": 2.57, "resistivity_times_mean_free_path_along_best_axis_1e-16_ohm_m2": 29.1, "resistivity_times_mean_free_path_along_worst_axis_1e-16_ohm_m2": 43.4}, "structure": {"cell": {"a": 6.668, "b": 15.655, "c": 6.669}, "sites": [["Ca", "4c", 0, 0.0831, 0.25], ["Ca", "4c", 0, 0.4051, 0.25], ["Ca", "8d", 0.25, 0.25, 0], ["Bi", "4c", 0, 0.605, 0.25], ["As", "4c", 0, 0.8847, 0.25], ["N", "4c", 0, 0.2494, 0.25]], "relaxed_in": "r²SCAN+rVV10", "starting_structure": "a calculated one from the Alexandria database"}, "ground_state": {"method": "r²SCAN+rVV10", "program": "dft", "energy_above_hull_meV_per_atom": 102, "magnetic_order": "none"}, "notes_on_the_results": {"notes": ["The plasma frequency is 2.57 eV along c, 2.55 along a and 2.05 along b, with a root mean square of 2.40. On their own k-mesh, these sums have 0.43 states per eV and atom at the Fermi level.", "The resistivity times λ is 29.1 × 10⁻¹⁶ Ω m² along a, 29.2 along c and 43.4 along b, with a harmonic mean of 32.8."]}, "run_times": {"this_property": ["r²SCAN+rVV10 single point with band energies, 3 runs (14 atoms, 144 k-points): from 14 s (bands at 42 k-points) to 27 s (bands at 117 k-points) on 16 vCPUs, summing to 57 s.", "BoltzTraP2, band interpolation and Boltzmann transport, 2 runs (14 atoms, 6 bands): 2 s (42 irreducible k-points) and 2 s (117 irreducible k-points) on 4 vCPUs (Intel Xeon).", "Together these used 15 vCPU-minutes."]}}